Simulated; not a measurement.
{"formula": "KTl2AuO2", "space_group": "Pnnm", "property": "effective masses", "method": {"name": "r²SCAN+rVV10 without spin–orbit coupling or phonons, as the bare bands' conductivity masses, averaged over each edge's carriers at 300 K", "program": "The DFT code and BoltzTraP2 26.3.1", "known_error": "In our tests against HSE06 with spin–orbit coupling, r²SCAN's mean masses were 8% off for the electrons of 12 semiconductors and 13% off for the holes of nine, which were mostly too light."}, "notes": ["A carrier's mass is the harmonic mean over directions.", "The distance to the next band is the least at one k-point, among the states within 0.1 eV of the edge.", "Spin–orbit coupling on its heavy atoms can change the masses markedly.", "Coordinates of k are in the reciprocal axes of the conventional cell.", "The remaining notes are on the crystal's structure and ground state.", "With spin–orbit coupling a gap in r²SCAN+rVV10 is usually too narrow, so it needn't be nearer the real one than the gap without."], "caution": "The crystal's structure or ground state is in some doubt; see the notes after the results.", "structure": {"cell": {"a": 6.532, "b": 11.724, "c": 3.491}, "sites": [["K", "2a", 0, 0, 0], ["Tl", "4g", 0.3368, 0.231, 0], ["Au", "2c", 0, 0.5, 0], ["O", "4g", 0.2478, 0.6024, 0]], "relaxed_in": "r²SCAN+rVV10", "starting_structure": "a calculated one, made by putting other elements into a structure from the Materials Project or the Crystallography Open Database and relaxing it with the learned potential PET-OMat"}, "values": {"electron_mass_mₑ": 0.58, "electron_masses_by_direction_mₑ": {"along b": 0.41, "along a": 0.55, "along c": 1.1}, "electron_density_of_states_mass_mₑ": 0.68, "effective_density_of_conduction_states_at_300_K_per_cm3": 1.4e+19, "conduction_bottom_at": "Γ", "distance_to_the_next_conduction_band_eV": 0.68, "hole_mass_mₑ": 1.5, "hole_masses_by_direction_mₑ": {"along c": 1.1, "along b": 1.4, "along a": 2.8}, "hole_density_of_states_mass_mₑ": 3.4, "effective_density_of_valence_states_at_300_K_per_cm3": 1.6e+20, "valence_top_at": "zone-boundary point k = (0.5, 0, 0.5)", "distance_to_the_next_valence_band_eV": 0.0}, "ground_state": {"method": "r²SCAN+rVV10", "program": "dft", "energy_above_hull_meV_per_atom": 96, "magnetic_order": "none"}, "notes_on_the_results": {"notes": ["Two bands meet at the valence top, to within 5 meV.", "The remaining notes are on the crystal's structure and ground state.", "In our tests on compounds of Rh, Ir, Pd, Pt or Au with oxygen or a halogen, so narrow a gap in r²SCAN+rVV10 was typically 45 to 65% narrower than HSE06's, which may itself be too wide."]}, "run_times": {"this_property": ["r²SCAN+rVV10 single point with band energies, 6 runs (12 atoms, 84 k-points): from 8 s (bands at 48 k-points) to 34 s (bands at 320 k-points) on 16 vCPUs (Intel Xeon), summing to 91 s.", "BoltzTraP2, band interpolation and Boltzmann transport (12 atoms, 5 bands, 725 irreducible k-points): 14 s on 4 vCPUs (AMD EPYC).", "Together these used 25 vCPU-minutes."]}}